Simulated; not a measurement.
{"formula": "MgFe(SeO4)2", "space_group": "I-4m2", "property": "magnetic ground state among collinear orders", "method": {"name": "r²SCAN+U (U = 2.5 eV on Fe)", "program": "dft", "known_error": "On oxides and halides with a U in our tests, it told rightly whether a magnet has a net moment or is an antiferromagnet in 158 of 184, missed measured ordered moments by 0.3 μB on average, and gave an order to 10 of 11 that really have none. Its competing phases and elements may have used any of our builds. Put on one zero, their energies agreed within 0.13 meV per atom in nine of ten, but about one magnetic run in fifty ended in another state."}, "notes": ["The moments are spins alone, and a site's is that within a sphere whose radius is about 0.4 of its atom's shortest bond.", "In our tests on oxides, the gap in r²SCAN with a U missed measured ones by 0.5 eV on average, and was about as often too wide as too narrow."], "caution": "Some of these results are doubtful; see the notes after them.", "values": {"magnetic_order": "antiferromagnetic", "kind_of_order_is_decided_in_this_method": true, "net_moment_μB_per_formula_unit": 0.0, "site_moments_μB": {"Fe": [3.56, -3.56]}, "list_of_orders": [{"order": "spins opposed in half of the Fe–Fe pairs at 5.69 Å, all at 6.03 Å and all at 6.82 Å", "energy_meV_per_magnetic_atom": -6.0}, {"order": "the ground state's order (spins opposed in half of the Fe–Fe pairs at 5.69 Å, none at 6.03 Å and all at 6.82 Å)", "energy_meV_per_magnetic_atom": -5.9}, {"order": "spins opposed in half of the Fe–Fe pairs at 5.69 Å, all at 6.03 Å and half at 6.82 Å", "energy_meV_per_magnetic_atom": -3.3}, {"order": "spins opposed in all of the Fe–Fe pairs at 5.69 Å, none at 6.03 Å and none at 6.82 Å", "energy_meV_per_magnetic_atom": -0.9}, {"order": "parallel spins", "energy_meV_per_magnetic_atom": 0}]}, "structure": {"cell": {"a": 6.816, "c": 6.03}, "sites": [["Mg", "2a", 0, 0, 0], ["Fe", "2c", 0, 0.5, 0.25], ["Se", "2b", 0, 0, 0.5], ["Se", "2d", 0, 0.5, 0.75], ["O", "8i", 0.1837, 0, 0.677], ["O", "8i", 0.3149, 0, 0.0749]], "relaxed_in": "r²SCAN+U (U = 2.5 eV on Fe)", "starting_structure": "a calculated one from the Alexandria database"}, "ground_state": {"method": "r²SCAN+U", "program": "dft", "energy_above_hull_meV_per_atom": 132}, "notes_on_the_results": {"notes": ["By their coarse meshes of k-points, the list's energies can be several meV off.", "Spins are opposed in half of the Fe–Fe pairs at 5.69 Å and in none at 6.03 Å. The spins form alternating (110) layers, 4.8 Å apart.", "This is the lowest state found from six collinear starts. The list's distances and energies, per Fe, are from rougher runs with fewer k-points, on the structure relaxed from parallel spins. With the full k-points, and relaxed only where that promised a gain, this state lies 5.9 meV per Fe below parallel spins. Relaxing this order promised next to no gain, so its structure is the one to which the parallel start relaxed. The list leaves out the state without moments, which lies at +3618.", "The electrons with a U may settle in several states, and this is the lowest that a search found in this cell."]}}